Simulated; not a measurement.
{"formula": "Ca2RhPtZn", "space_group": "Imm2", "property": "plasma frequency and Fermi velocity", "method": {"name": "r²SCAN", "program": "The DFT code and BoltzTraP2 26.3.1", "known_error": "In our tests on 28 metals, its plasma frequencies missed the measured ones by 13% in the median and were mostly too high, most of all in the magnets Fe and FeSn, at 1.7 and 2.6 times the measured."}, "notes": ["BoltzTraP2 interpolated the bands from 331 irreducible k-points. The sums over the Fermi surface are at 300 K, without spin–orbit coupling. The plasma frequency is Drude's, unscreened. All electrons are taken to have one mean free path λ, which isn't calculated. Correlations that make electrons heavier are left out."], "values": {"plasma_frequency_eV": 4.46, "rms_fermi_velocity_1e5_m_per_s": 6.7, "resistivity_times_mean_free_path_1e-16_ohm_m2": 17.3, "lowest_plasma_frequency_eV": 3.62, "highest_plasma_frequency_eV": 4.95, "resistivity_times_mean_free_path_along_best_axis_1e-16_ohm_m2": 14.7, "resistivity_times_mean_free_path_along_worst_axis_1e-16_ohm_m2": 25.5}, "structure": {"cell": {"a": 4.125, "b": 8.666, "c": 5.723}, "sites": [["Ca", "4d", 0, 0.2987, 0], ["Rh", "2a", 0, 0, 0.2629], ["Pt", "2a", 0, 0, 0.7347], ["Zn", "2b", 0, 0.5, 0.5088]], "relaxed_in": "r²SCAN", "starting_structure": "a calculated one from the Open Quantum Materials Database"}, "ground_state": {"method": "r²SCAN", "program": "dft", "energy_above_hull_meV_per_atom": 0, "magnetic_order": "none"}, "notes_on_the_results": {"notes": ["The plasma frequency is 4.95 eV along c, 4.69 along a and 3.62 along b, with a root mean square of 4.46. On their own k-mesh, these sums have 0.35 states per eV and atom at the Fermi level.", "The resistivity times λ is 14.7 × 10⁻¹⁶ Ω m² along a, 15.1 along c and 25.5 along b, with a harmonic mean of 17.3."]}, "run_times": {"this_property": ["r²SCAN single point with band energies, 3 runs (5 atoms, 576 k-points): from 21 s (bands at 136 k-points) to 46 s (bands at 320 k-points) on 4 vCPUs (AMD EPYC), summing to 1.8 min.", "BoltzTraP2, band interpolation and Boltzmann transport, 2 runs (5 atoms, 3 bands): 8 s (136 irreducible k-points) and 8 s (331 irreducible k-points) on 4 vCPUs (Intel Xeon).", "Together these used 8.1 vCPU-minutes."]}}